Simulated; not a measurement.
{"formula": "K3Na3SnI8", "space_group": "R-3m", "property": "Bader charges", "method": {"name": "r²SCAN+rVV10, with Bader's analysis of the density", "program": "our DFT code", "known_error": "In our tests on over 100 crystals, our DFT code's and VASP's mean charges of an element differed by 0.01 e in the median, and by about 0.3 e at most, in perchlorates, where our DFT code's match a calculation with all the electrons."}, "notes": ["Sites are numbered by element in the order of the structure's list, and are given only where an element's atoms differ by 0.05 e or more.", "A Bader charge is not an oxidation state: in a salt it's usually smaller, and in an alloy it also counts how the atoms share the space.", "Our own script averages the atoms' charges, and gives any maximum of the density on a bond between two like atoms of a non-metal or metalloid to those atoms.", "The values leave out spin–orbit coupling.", "The remaining notes are on the crystal's structure and ground state.", "The gap of a halide in r²SCAN+rVV10 is typically 25 to 35% too narrow, by our tests.", "With spin–orbit coupling a gap in r²SCAN+rVV10 is usually too narrow, so it needn't be nearer the real one than the gap without."], "values": {"mean_charges_e": {"K": 0.82, "Na": 0.87, "Sn": 0.98, "I": -0.76}, "charges_of_unlike_sites_e": {"I1": -0.84, "I2": -0.73}, "mean_basin_volumes_Å3": {"K": 22.5, "Na": 10.3, "Sn": 25.7, "I": 57.0}}, "structure": {"cell": {"a": 9.269, "c": 23.888}, "sites": [["K", "9d", 0.5, 0, 0.5], ["Na", "9e", 0.5, 0, 0], ["Sn", "3a", 0, 0, 0], ["I", "6c", 0, 0, 0.2584], ["I", "18h", 0.1662, 0.8338, 0.0745]], "relaxed_in": "r²SCAN+rVV10", "starting_structure": "a calculated one from the Alexandria database"}, "ground_state": {"method": "r²SCAN+rVV10", "program": "our DFT code", "energy_above_hull_meV_per_atom": 11, "magnetic_order": "none"}, "notes_on_the_results": {"notes": ["The basins leave out 2% of the cell, where the density is under 0.001 electrons per bohr³."]}, "run_times": {"this_property": ["Our DFT code, r²SCAN+rVV10 single point with Bader charges (15 atoms, 4×4×4 k-mesh): 54 s on 4 vCPUs (Intel Xeon)."]}}